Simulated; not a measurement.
{"formula": "TlOsOBr4", "space_group": "C2/m", "property": "one free layer's structure and bands, and the energy to peel it off the crystal", "method": {"name": "r²SCAN+rVV10", "program": "dft", "known_error": "In our tests its exfoliation energies lay within the wide scatter of measurements for three crystals and 35% under the one measurement for a fourth, and of gapless layers only graphene has been compared, whose work function it put 0.3 eV too low."}, "notes": ["The layer's values leave out spin–orbit coupling.", "The shortest contact between the crystal's layers is Br–Br.", "The layer was relaxed with about 14 Å of vacuum between its images, keeping its symmetry, and wasn't tested for distortions or unstable vibrations. Its cell is converged to about 0.3% by its stress, with any steps made between relaxations in fixed cells.", "The space group and the ground state are the bulk crystal's, as are the sizes of the errors in the later notes, though their warnings about the method hold for the layer too."], "values": {"exfoliation_energy_meV_per_Å2": 19.4, "exfoliation_energy_meV_per_atom": 78, "layer_band_gap_eV": 0.0, "layer_states_at_fermi_level_per_eV_per_atom": 0.36, "layer_work_function_eV": 6.16, "layer_magnetic_order": "none", "layer_thickness_between_outermost_nuclei_Å": 3.51, "layer_strain_when_freed_percent": {"least": -0.9, "greatest": 0.0}, "layer_spacing_in_the_crystal_Å": 6.07, "shortest_contact_between_layers_Å": 3.63}, "structure": {"free_layer": {"layer_group_in_its_standard_setting": "pmmm", "cell": {"a": 3.701, "b": 7.52, "gamma": 90.0}, "columns": ["element", "x", "y", "height_Å"], "atoms": [["Tl", 0.0, 0.0, 0.0], ["Os", 0.5, 0.5, 0.0], ["O", 0.0, 0.5, 0.0], ["Br", 0.5, 0.2623, -1.753], ["Br", 0.5, 0.7377, -1.753], ["Br", 0.5, 0.2623, 1.753], ["Br", 0.5, 0.7377, 1.753]], "relaxed_in": "r²SCAN+rVV10"}, "bulk_crystal": {"cell": {"a": 12.767, "b": 3.702, "c": 7.589, "beta": 108.07}, "sites": [["Tl", "2a", 0, 0, 0], ["Os", "2d", 0, 0.5, 0.5], ["O", "2c", 0, 0, 0.5], ["Br", "4i", 0.353, 0, 0.1899], ["Br", "4i", 0.3591, 0, 0.6661]], "relaxed_in": "r²SCAN+rVV10", "starting_structure": "a calculated one, made by putting other elements into a structure from the Materials Project or the Crystallography Open Database and relaxing it with the learned potential PET-OMat"}}, "ground_state": {"method": "r²SCAN+rVV10", "program": "dft", "energy_above_hull_meV_per_atom": 0, "magnetic_order": "none"}, "run_times": {"this_property": ["r²SCAN+rVV10 single point, 8 runs (7 atoms): from 7 s (120 k-points, cell with vacuum) to 1.8 min (1,320 k-points) on 16 vCPUs, summing to 4.1 min.", "r²SCAN+rVV10 single point (7 atoms, 120 k-points, cell with vacuum): 18 s on 4 vCPUs (AMD EPYC).", "r²SCAN+rVV10 relaxation in a fixed cell, 4 runs (7 atoms, 120 k-points, cell with vacuum): from 10 s to 20 s (both of those: 4 steps) on 16 vCPUs, summing to 64 s.", "r²SCAN+rVV10 single point with band energies (7 atoms, 120 k-points, bands at 118 k-points, cell with vacuum): 21 s on 16 vCPUs (Intel Xeon).", "Together these used 89 vCPU-minutes."]}}